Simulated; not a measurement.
{"material": "amorphous Hf₆₇Si₂₀Zr₁₃ oxynitride with 27% N", "family": "amorphous high-κ oxides", "design": {"base": "Hf", "second": "Zr", "second_percent": 13, "third": "Si", "third_percent": 20, "fourth": null, "fourth_percent": 0, "nitrogen": 27}, "nominal_atomic_percent": {"Hf": 24.26, "N": 17.22, "O": 46.57, "Si": 7.24, "Zr": 4.71}, "method": "One cell of this glass, which learned potentials quenched from the melt and DFT then relaxed. One cell's values scatter about the glass's. Springs kept the hot anions from pairing. So fast a quench leaves more disorder than a real glass has, and the composition may really crystallise or unmix. VASP then calculated the cells in r²SCAN+rVV10 at one k-point, without spin. A cell counts as relaxed if no force is over 0.15 eV/Å. A learned potential proposes how the ions follow a strain or a field, and directions in which it slides are pinned. That can leave one cell's modulus a fifth too high. The moduli are Voigt's averages, an upper bound. Neighbours are counted within 1.32 times the cation's usual distance to its three nearest anions, and their means are over the cations. The mean bond length averages each kind of bond's median. The formation energy is from the elements' crystals and molecules, whose runs had their own cutoff and k-meshes, with no correction. The electrons' responses are plain r²SCAN's. The spectrum is of independent electrons on a finer mesh, with the empty bands raised by HSE06's shift. Tauc's line is fitted where α is 30,000 to 200,000 per cm, and no gap is given where it ends well below the cells' lowest transitions. The index is at 633 nm, from ε∞ in a finite field, with that spectrum's dispersion.", "check_against_measurements": {"summary": "Against measurements on dense films and bulk glasses of oxides and oxynitrides, this method's mean error, and its root-mean-square error in a change, were: density 1% low and 5% (45 cases); Young's modulus 18% low and 21% (29 cases); index 1% high and 3% (34 cases); dielectric constant κ 3% low and 37% (76 cases); Tauc gap 13% low and 23% (31 cases, and 1 with no value). Over amorphous materials of all sorts, they were 1% high and 2% for 50 bond lengths, and 1% high and 13% for 53 coordination numbers. No formation energy or thermal conductivity was compared.", "properties": {"density": {"bar": "met", "least_change_taken_as_resolved": "12%"}, "Young's modulus": {"bar": "missed, with an error in a change of 21% (23% among films), against a bar of 11% and 64% for predicting no change", "least_change_taken_as_resolved": "26%"}, "refractive index": {"bar": "missed, with an error in a change of 4.1% among films, against a bar of 3.5% and 19% for predicting no change", "least_change_taken_as_resolved": "7%"}, "dielectric constant κ": {"bar": "missed, with an error in a change of 37% (45% among films), against a bar of 15% and 90% for predicting no change", "least_change_taken_as_resolved": "57%"}, "Tauc gap": {"bar": "missed, with an error in a change of 23%, against a bar of 9% and 39% for predicting no change", "least_change_taken_as_resolved": "26%"}, "mean bond length": {"bar": "missed, with an error in a change of 2.7% among films, against a bar of 2% and 22% for predicting no change", "least_change_taken_as_resolved": "4%"}, "mean coordination number": {"bar": "missed, with an error in a change of 13% (15% among films), against a bar of 10% and 69% for predicting no change", "least_change_taken_as_resolved": "17%"}}}, "atoms_in_the_cell": {"Hf": 24, "N": 16, "O": 46, "Si": 7, "Zr": 4}, "density_g_per_cm3": 7.935, "mean_coordination": 5.686, "mean_bond_length_angstrom": 2.058, "formation_energy_ev_per_atom": -3.0, "static_dielectric_constant": 18.985, "refractive_index": 2.176, "tauc_gap_ev": 4.018, "electronic_dielectric_constant": 4.545, "hse06_gap_between_levels_at_gamma_ev": 4.108, "failures": ["It gave no elastic constants. They came out unstable, which this method's noise can cause."], "structure_from_the_learned_potential": {"cubic_cell_side_angstrom": 10.708, "positions_angstrom": {"Hf": [[5.517, 4.354, 9.738], [9.601, 8.325, 5.462], [2.749, 4.418, 8.0], [8.246, 6.119, 8.323], [0.208, 5.396, 5.525], [10.166, 0.334, 2.444], [0.544, 7.958, 2.774], [9.995, 8.878, 10.171], [2.181, 7.863, 6.508], [6.003, 3.532, 2.518], [3.545, 5.279, 4.457], [2.047, 0.438, 5.501], [7.635, 5.599, 5.022], [5.381, 6.915, 7.092], [4.319, 1.122, 8.656], [4.969, 2.573, 5.358], [0.394, 1.331, 9.942], [10.017, 2.444, 5.211], [7.545, 2.448, 7.977], [2.986, 7.11, 9.622], [4.665, 8.328, 4.547], [6.303, 8.504, 10.224], [5.626, 6.331, 1.481], [7.497, 0.914, 0.067]], "N": [[5.091, 4.447, 0.989], [7.386, 5.392, 2.564], [4.173, 7.722, 0.491], [1.663, 4.948, 4.075], [8.794, 9.781, 6.657], [4.178, 6.757, 3.004], [6.91, 7.87, 8.267], [5.597, 9.744, 3.359], [7.117, 7.985, 1.695], [0.264, 3.68, 6.625], [9.176, 6.498, 6.437], [9.422, 4.425, 4.367], [3.767, 6.831, 5.769], [10.668, 10.385, 8.922], [1.164, 1.71, 4.042], [4.296, 5.754, 8.551]], "O": [[8.076, 9.497, 10.239], [6.144, 10.306, 0.866], [5.847, 1.695, 3.411], [9.512, 1.092, 0.468], [1.004, 7.686, 9.959], [1.742, 6.637, 1.531], [2.728, 2.782, 1.158], [6.254, 7.052, 4.972], [8.294, 2.35, 6.178], [9.58, 2.416, 8.774], [1.266, 2.976, 8.965], [6.42, 6.373, 10.303], [3.044, 1.006, 7.124], [9.26, 7.023, 9.875], [1.155, 0.779, 1.172], [3.224, 8.331, 8.105], [0.653, 7.359, 4.773], [2.371, 8.758, 2.578], [10.48, 9.611, 3.875], [10.445, 9.198, 1.354], [4.031, 3.142, 8.889], [6.749, 5.427, 6.891], [0.156, 0.906, 6.44], [2.003, 5.301, 9.803], [7.449, 4.267, 8.962], [9.362, 2.025, 3.242], [5.45, 9.04, 6.319], [3.939, 3.494, 3.49], [7.521, 2.749, 1.428], [6.229, 4.018, 4.606], [5.425, 10.097, 9.042], [7.772, 0.663, 8.715], [3.72, 3.915, 6.158], [8.654, 7.419, 3.876], [0.13, 4.069, 1.405], [1.557, 6.017, 7.109], [6.114, 2.166, 9.788], [5.753, 1.729, 7.046], [10.107, 4.938, 8.952], [2.869, 0.801, 10.088], [3.788, 0.533, 1.974], [3.918, 0.923, 4.619], [0.566, 9.173, 6.619], [8.178, 10.482, 2.378], [9.768, 6.584, 1.779], [2.864, 9.316, 5.169]], "Si": [[8.249, 6.893, 2.374], [6.834, 9.607, 2.216], [2.75, 1.201, 0.951], [10.612, 3.557, 8.234], [10.275, 10.337, 7.284], [3.137, 7.51, 1.864], [4.761, 0.49, 3.261]], "Zr": [[9.107, 3.855, 2.395], [1.798, 3.288, 2.872], [6.881, 9.778, 7.493], [0.261, 5.833, 10.671]]}}, "structure_relaxed_by_dft": {"cubic_cell_side_angstrom": 10.67, "positions_angstrom": {"Hf": [[5.51, 4.344, 9.685], [9.507, 8.273, 5.477], [2.734, 4.409, 7.967], [8.154, 6.114, 8.339], [0.176, 5.34, 5.455], [10.219, 0.338, 2.487], [0.666, 7.934, 2.838], [10.012, 8.868, 10.189], [2.074, 7.804, 6.608], [5.943, 3.504, 2.538], [3.586, 5.237, 4.442], [1.996, 0.495, 5.439], [7.515, 5.595, 5.048], [5.286, 6.975, 7.047], [4.33, 1.164, 8.591], [4.851, 2.46, 5.35], [0.41, 1.378, 9.927], [9.887, 2.412, 5.174], [7.523, 2.428, 7.955], [2.995, 7.064, 9.677], [4.435, 8.359, 4.498], [6.311, 8.523, 10.164], [5.706, 6.299, 1.433], [7.509, 0.914, 0.049]], "N": [[5.091, 4.431, 0.976], [7.394, 5.339, 2.544], [4.283, 7.763, 0.501], [1.676, 4.969, 3.984], [8.698, 9.811, 6.582], [4.272, 6.649, 2.977], [6.856, 7.929, 8.205], [5.599, 9.654, 3.338], [7.172, 7.927, 1.665], [0.219, 3.622, 6.552], [9.08, 6.438, 6.418], [9.361, 4.377, 4.314], [3.649, 6.831, 5.724], [10.604, 10.403, 8.925], [1.085, 1.685, 3.936], [4.249, 5.743, 8.551]], "O": [[8.104, 9.489, 10.264], [6.218, 10.301, 0.923], [5.847, 1.667, 3.447], [9.505, 1.121, 0.528], [0.991, 7.655, 9.811], [1.848, 6.776, 1.413], [2.754, 2.814, 1.074], [6.132, 7.025, 5.0], [8.176, 2.371, 6.12], [9.536, 2.413, 8.743], [1.259, 2.991, 8.893], [6.448, 6.321, 10.182], [3.116, 1.198, 6.949], [9.211, 7.023, 9.879], [1.206, 0.805, 1.174], [3.284, 8.241, 8.115], [0.615, 7.321, 4.817], [2.614, 8.656, 2.831], [10.568, 9.564, 3.913], [10.607, 9.179, 1.384], [4.023, 3.14, 8.853], [6.649, 5.441, 6.932], [0.147, 0.848, 6.397], [1.986, 5.269, 9.797], [7.454, 4.229, 8.934], [9.259, 1.984, 3.23], [5.326, 9.065, 6.238], [3.868, 3.397, 3.46], [7.432, 2.692, 1.402], [6.054, 4.034, 4.616], [5.43, 10.117, 9.043], [7.78, 0.638, 8.672], [3.684, 3.891, 6.136], [8.556, 7.372, 3.915], [0.108, 4.046, 1.337], [1.501, 5.924, 7.093], [6.088, 2.15, 9.694], [5.763, 1.615, 6.989], [10.05, 4.933, 8.9], [2.826, 0.821, 9.973], [3.868, 0.553, 1.848], [3.857, 0.821, 4.488], [0.395, 8.985, 6.779], [8.268, 10.323, 2.513], [9.834, 6.609, 1.851], [2.705, 9.304, 5.326]], "Si": [[8.277, 6.847, 2.392], [6.897, 9.528, 2.255], [2.781, 1.229, 0.883], [10.555, 3.554, 8.169], [10.173, 10.294, 7.293], [3.279, 7.492, 1.874], [4.795, 0.448, 3.176]], "Zr": [[9.039, 3.781, 2.345], [1.776, 3.293, 2.793], [6.78, 9.826, 7.377], [0.24, 5.82, 10.599]]}}, "run_times": ["melt and quench on the learned potential PET-MAD-S 1.6 (with VASP's single points, to correct its pressure), 6 runs (97 to 105 atoms): 3,689 to 7,613 s each on 4 vCPUs (AMD EPYC, Intel Xeon).", "r²SCAN+rVV10 relaxation in VASP, 6 runs (97 to 105 atoms): 313 to 860 s each on 16 vCPUs (AMD EPYC, Intel Xeon).", "r²SCAN response to a field in VASP, 4 runs (97 to 105 atoms): 1,372 to 1,665 s each on 16 vCPUs (AMD EPYC, Intel Xeon).", "r²SCAN+rVV10 force constants in VASP, 4 runs (97 to 105 atoms): 691 to 944 s each on 16 vCPUs (AMD EPYC, Intel Xeon).", "r²SCAN+rVV10 elastic constants in VASP, 5 runs (102 to 105 atoms): 721 to 1,225 s each on 16 vCPUs (AMD EPYC, Intel Xeon).", "HSE06 levels in VASP, 4 runs (97 to 105 atoms): 188 to 301 s each on 16 vCPUs (AMD EPYC, Intel Xeon).", "r²SCAN optical spectrum in VASP, 4 runs (97 to 105 atoms): 823 to 898 s each on 16 vCPUs (AMD EPYC).", "r²SCAN+rVV10 elastic constants in VASP, with no result: 1,111 s on 16 vCPUs (AMD EPYC)."]}